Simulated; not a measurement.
{"formula": "Rb2HgPdI6", "space_group": "I4/mmm", "property": "orbital make-up of the electronic states", "method": {"name": "r²SCAN+rVV10, with Löwdin's projections of the states", "program": "our DFT code", "known_error": "In our tests on 61 crystals, our DFT code and VASP agreed within 0.05 eV on a centre and 1 point on a share nine times in ten, but another choice of orbitals often changes a share by 10 to 60% of itself, and typically moves a centre by 0.1 eV, or by 0.3 for an early metal's d and 0.7 for a metal's p."}, "notes": ["Our DFT code projects the states on free atoms' orbitals, made orthogonal by Löwdin's method, and our own script averages over energy, so counts and shares are approximate.", "A shell's centre is the mean energy of the middle 80% of its filled states, over all its element's atoms, and its marks are the means around their 10% and 90% points. Its count includes its share of the bonds, so a formally empty shell has one too.", "Energies are from the valence-band top, and states are counted down to −12 eV, or −17 for Rb 4p, Hg 5d and I 5p. A shell may have gaps between its marks, so its centre is a mean and needn't be a level. Weight in a distant band can pull a mark far out, and the centre too.", "The shares of the highest filled and the lowest empty state are means over any states that are degenerate with them. Those within 0.3 eV can differ, since a flatter band nearby can outweigh that state.", "The rest of the states lies in shells that aren't named, such as most elements' outer s, or in no orbital, as between the atoms. Most metals' empty p shells aren't projected on, so their neighbours' counts and shares take in part of that weight.", "These states are calculated without spin–orbit coupling, which would split Hg 5d, I 5p and Rb 4p."], "caution": "The crystal's structure or ground state is in some doubt; see the notes after the results.", "structure": {"cell": {"a": 8.31, "c": 11.574}, "sites": [["Rb", "4d", 0, 0.5, 0.25], ["Hg", "2a", 0, 0, 0], ["Pd", "2b", 0, 0, 0.5], ["I", "4e", 0, 0, 0.2323], ["I", "8h", 0.2745, 0.2745, 0]], "relaxed_in": "r²SCAN+rVV10", "starting_structure": "a calculated one from the Alexandria database"}, "values": {"filled_shells": {"Rb 4p": {"electrons_per_atom": 6.0, "centre_eV": -10.67, "lower_mark_eV": -10.7, "upper_mark_eV": -10.7}, "Hg 5d": {"electrons_per_atom": 9.9, "centre_eV": -6.73, "lower_mark_eV": -7.1, "upper_mark_eV": -6.1}, "Pd 4d": {"electrons_per_atom": 9.1, "centre_eV": -2.24, "lower_mark_eV": -3.8, "upper_mark_eV": -0.6}, "I 5p": {"electrons_per_atom": 5.4, "centre_eV": -1.79, "lower_mark_eV": -3.9, "upper_mark_eV": -0.5}}, "shares_within_0.3_eV_of_the_valence_band_top_percent": {"I 5p": 65, "Pd 4d": 27, "the rest": 8}, "shares_within_0.3_eV_of_the_conduction_band_bottom_percent": {"I 5p": 61, "Pd 4d": 28, "Hg 5d": 2, "the rest": 10}, "shares_of_the_highest_filled_state_percent": {"I 5p": 43, "Pd 4d": 42, "Hg 5d": 1, "the rest": 14}, "shares_of_the_lowest_empty_state_percent": {"I 5p": 64, "Pd 4d": 16, "Hg 5d": 4, "the rest": 16}}, "ground_state": {"method": "r²SCAN+rVV10", "program": "our DFT code", "energy_above_hull_meV_per_atom": 35, "magnetic_order": "none"}, "notes_on_the_results": {"notes": ["The highest energy at which Rb 4p holds most of the states is −10.60 eV, and the next band begins 3.35 eV above that.", "The remaining notes are on the crystal's structure and ground state.", "In our tests on compounds of Rh, Ir, Pd, Pt or Au with oxygen or a halogen, so narrow a gap in r²SCAN+rVV10 was typically 45 to 65% narrower than HSE06's, which may itself be too wide."]}, "run_times": {"this_property": ["Our DFT code, r²SCAN+rVV10 single point with density of states (10 atoms, 5×5×5 k-mesh, 10×10×10 k-mesh for the density of states): 49 s on 16 vCPUs (Intel Xeon)."]}}